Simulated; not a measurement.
{"formula": "Ba2V2O7", "space_group": "P-1", "property": "electric field gradients and quadrupole couplings", "method": {"name": "r²SCAN", "program": "dft", "known_error": "In our tests on 74 crystals, 83 quadrupole couplings of various elements lay typically 10% from the measured ones, and within 25% four times in five, though small ones can be far off."}, "notes": ["The gradients are for atoms at rest. Vzz is the tensor's principal value of largest size. A coupling is the size of eQVzz/h, for the isotope's tabulated quadrupole moment Q (Stone, IAEA, INDC(NDS)-0833, 2021). A site's number counts its element's sites in the structure's order.", "The remaining notes are on the crystal's structure and ground state.", "In our tests on thirteen oxides of pentavalent V, the gap in r²SCAN was from 13% narrower than the measured one to 30% wider, and more often wider."], "caution": "Some of these results are doubtful; see the notes after them.", "structure": {"cell": {"a": 7.337, "b": 7.343, "c": 13.572, "alpha": 80.78, "beta": 87.63, "gamma": 89.58}, "sites": [["Ba", "2i", 0.0863, 0.3308, 0.1576], ["Ba", "2i", 0.229, 0.741, 0.345], ["Ba", "2i", 0.3303, 0.2845, 0.8582], ["Ba", "2i", 0.3604, 0.8704, 0.6416], ["V", "2i", 0.1575, 0.8092, 0.0842], ["V", "2i", 0.172, 0.1962, 0.4134], ["V", "2i", 0.23, 0.4011, 0.6036], ["V", "2i", 0.433, 0.8026, 0.8942], ["O", "2i", 0.0049, 0.3233, 0.9541], ["O", "2i", 0.0078, 0.1196, 0.3478], ["O", "2i", 0.0563, 0.9517, 0.1535], ["O", "2i", 0.0911, 0.2853, 0.5249], ["O", "2i", 0.0935, 0.4419, 0.701], ["O", "2i", 0.2912, 0.6626, 0.1586], ["O", "2i", 0.2951, 0.3526, 0.3358], ["O", "2i", 0.2977, 0.9228, 0.9782], ["O", "2i", 0.2992, 0.6676, 0.8361], ["O", "2i", 0.3147, 0.0165, 0.4473], ["O", "2i", 0.3127, 0.598, 0.5393], ["O", "2i", 0.3975, 0.2603, 0.6536], ["O", "2i", 0.3973, 0.3173, 0.0477], ["O", "2i", 0.4803, 0.0331, 0.1957]], "relaxed_in": "r²SCAN", "starting_structure": "a calculated one from the Materials Project"}, "values": {"sites": {"Ba1": {"Vzz_1e21_V_per_m2": -5.0, "asymmetry": 0.52, "isotope": "137Ba", "quadrupole_coupling_size_MHz": 28.5, "highest_NQR_line_MHz": 14.9}, "Ba2": {"Vzz_1e21_V_per_m2": -10.1, "asymmetry": 0.81, "isotope": "137Ba", "quadrupole_coupling_size_MHz": 57.8, "highest_NQR_line_MHz": 31.9}, "Ba3": {"Vzz_1e21_V_per_m2": -8.01, "asymmetry": 0.86, "isotope": "137Ba", "quadrupole_coupling_size_MHz": 45.7, "highest_NQR_line_MHz": 25.5}, "Ba4": {"Vzz_1e21_V_per_m2": 8.88, "asymmetry": 0.73, "isotope": "137Ba", "quadrupole_coupling_size_MHz": 50.7, "highest_NQR_line_MHz": 27.5}, "V1": {"Vzz_1e21_V_per_m2": -2.18, "asymmetry": 0.61, "Vzz_axis": "towards a neighbouring O", "isotope": "51V", "quadrupole_coupling_size_MHz": 2.75, "highest_NQR_line_MHz": 0.566}, "V2": {"Vzz_1e21_V_per_m2": 1.67, "asymmetry": 0.93, "Vzz_axis": "at 88° to its shortest bond (to O)", "isotope": "51V", "quadrupole_coupling_size_MHz": 2.1, "highest_NQR_line_MHz": 0.409}, "V3": {"Vzz_1e21_V_per_m2": -3.36, "asymmetry": 0.78, "Vzz_axis": "at 20° to its shortest bond (to O)", "isotope": "51V", "quadrupole_coupling_size_MHz": 4.22, "highest_NQR_line_MHz": 0.846}, "V4": {"Vzz_1e21_V_per_m2": -3.08, "asymmetry": 0.71, "Vzz_axis": "at 18° to its shortest bond (to O)", "isotope": "51V", "quadrupole_coupling_size_MHz": 3.87, "highest_NQR_line_MHz": 0.785}, "O1": {"Vzz_1e21_V_per_m2": -2.19, "asymmetry": 0.51, "isotope": "17O", "quadrupole_coupling_size_MHz": 1.36, "highest_NQR_line_MHz": 0.389}, "O2": {"Vzz_1e21_V_per_m2": -1.7, "asymmetry": 0.75, "isotope": "17O", "quadrupole_coupling_size_MHz": 1.05, "highest_NQR_line_MHz": 0.29}, "O3": {"Vzz_1e21_V_per_m2": -1.46, "asymmetry": 0.94, "isotope": "17O", "quadrupole_coupling_size_MHz": 0.904, "highest_NQR_line_MHz": 0.242}, "O4": {"Vzz_1e21_V_per_m2": 3.17, "asymmetry": 0.72, "isotope": "17O", "quadrupole_coupling_size_MHz": 1.96, "highest_NQR_line_MHz": 0.543}, "O5": {"Vzz_1e21_V_per_m2": -2.62, "asymmetry": 0.66, "isotope": "17O", "quadrupole_coupling_size_MHz": 1.62, "highest_NQR_line_MHz": 0.454}, "O6": {"Vzz_1e21_V_per_m2": -2.23, "asymmetry": 0.71, "isotope": "17O", "quadrupole_coupling_size_MHz": 1.38, "highest_NQR_line_MHz": 0.383}, "O7": {"Vzz_1e21_V_per_m2": -1.49, "asymmetry": 0.86, "isotope": "17O", "quadrupole_coupling_size_MHz": 0.925, "highest_NQR_line_MHz": 0.25}, "O8": {"Vzz_1e21_V_per_m2": 3.13, "asymmetry": 0.75, "isotope": "17O", "quadrupole_coupling_size_MHz": 1.94, "highest_NQR_line_MHz": 0.535}, "O9": {"Vzz_1e21_V_per_m2": -1.9, "asymmetry": 0.7, "isotope": "17O", "quadrupole_coupling_size_MHz": 1.18, "highest_NQR_line_MHz": 0.327}, "O10": {"Vzz_1e21_V_per_m2": -2.04, "asymmetry": 0.66, "isotope": "17O", "quadrupole_coupling_size_MHz": 1.26, "highest_NQR_line_MHz": 0.354}, "O11": {"Vzz_1e21_V_per_m2": -2.34, "asymmetry": 0.97, "isotope": "17O", "quadrupole_coupling_size_MHz": 1.45, "highest_NQR_line_MHz": 0.385}, "O12": {"Vzz_1e21_V_per_m2": -2.48, "asymmetry": 0.61, "isotope": "17O", "quadrupole_coupling_size_MHz": 1.54, "highest_NQR_line_MHz": 0.434}, "O13": {"Vzz_1e21_V_per_m2": -2.1, "asymmetry": 0.82, "isotope": "17O", "quadrupole_coupling_size_MHz": 1.3, "highest_NQR_line_MHz": 0.353}, "O14": {"Vzz_1e21_V_per_m2": -2.33, "asymmetry": 0.66, "isotope": "17O", "quadrupole_coupling_size_MHz": 1.44, "highest_NQR_line_MHz": 0.405}}}, "ground_state": {"method": "r²SCAN", "program": "dft", "energy_above_hull_meV_per_atom": 0, "magnetic_order": "none"}, "notes_on_the_results": {"notes": ["By Löwdin's projections, V1's d orbitals hold 3.30 electrons, and dxy + dx²−y² − (dxz + dyz)/2 − dz² is −0.08, with z along the axis of Vzz; V3's d orbitals hold 3.30 electrons, and dxy + dx²−y² − (dxz + dyz)/2 − dz² is −0.11, with z along the axis of Vzz; V4's d orbitals hold 3.30 electrons, and dxy + dx²−y² − (dxz + dyz)/2 − dz² is −0.10, with z along the axis of Vzz. These counts move charge from anions to cations, so they compare only between sites with like neighbours, and to about 0.03 electron. A positive imbalance makes Vzz more positive, but uneven p orbitals, which aren't counted, often outweigh it.", "Where the asymmetry is near 1, Vzz's sign and axis say little.", "The remaining notes are on the crystal's structure and ground state.", "Learned potentials relaxed some other structures of this formula and put them higher, and DFT didn't calculate them, so one may still be lower."]}, "run_times": {"this_property": ["r²SCAN single point with electric field gradients (44 atoms, 60 k-points): 33 s on 16 vCPUs (AMD EPYC).", "r²SCAN single point (44 atoms, 60 k-points): 50 s on 16 vCPUs (AMD EPYC).", "Together these used 22 vCPU-minutes."]}}